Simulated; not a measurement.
{"material": "amorphous Al₀.₉Ba₀.₁O₁.₀₅N₀.₂₆ on GaN", "family": "amorphous insulators on GaN and silicon carbide", "design": {"channel": "GaN", "host": "Al", "guest": "Ba", "share": 0.1, "nitrogen": 0.2}, "what": "one cell of amorphous Al₀.₉Ba₀.₁O₁.₀₅N₀.₂₆", "formula": "Al48Ba5N14O56", "method": "Quenched from the melt with the learned potential PET-MAD, which also gave the vibrations, and relaxed with its cell in r²SCAN (our DFT code). The gap with vibrations is from one snapshot, so its difference from the gap at rest is noisy. A gap is at Γ. It passes over one filled level for every 20 anions, and up to as many empty ones that are spread over fewer than ten atoms. Our DFT code is version 0.2.0, and VASP is version 6.6.1, in our patched build r10. PET-MAD gives forces in two ways, as the gradient of its energy and by a quicker direct prediction, which needn't agree with it. This cell was quenched with the gradient, and the glasses in the method's own check against measurements with the direct forces. The optical permittivity is from r²SCAN in VASP.", "check_against_measurements": {"summary": "Barriers for holes were compared with 18 photoemission values from three groups, mostly of simple oxides on GaN. A change of insulator within one group's values was 0.63 eV off, against 1.03 eV for predicting no change, but among the metal oxides alone it was hardly better than predicting no change. Barriers for electrons failed the same check (1.6 eV off, no better than no change), and oxynitrides, the interface's own dipole and the other properties are unchecked.", "properties": {"barrier for holes": {"bar": "missed, with an error in a change of 0.63 eV, where 0.5 was allowed and predicting no change gives 1.03", "least_change_taken_as_resolved": "0.65 eV"}}, "failed": {"barrier for electrons": "an error in a change of 1.63 eV, against a bar of 0.50 and 1.60 for predicting no change"}}, "known_limit": "Against 12 measured cases on GaN and SiC, ten of this method's conduction edges were within about 0.8 eV, as often high as low. MgO's was about 3 eV too low, and that of an oxide of Al and Ti 1.5 eV too high. So a change in the barrier for electrons between insulators was no better than predicting none.", "caveats": ["By our own rule, a cell is partly crystallised if its cations' strongest Bragg peak is over half a perfect crystal's. Glassy ones have 0.15 to 0.4 of it, and some lie between.", "The hybrid's gaps of these glasses can miss those of real films by about 2 eV either way. Silica's is 9.9 eV against a measured 8.9 (Afanas'ev and Stesmans, 2000), and MgO's barriers on GaN are 2.3 eV for holes and 0.1 for electrons, against a measured 1.2 and 2.8 (Supardan and colleagues, 2019)."], "quench_ps": 13.8, "partly_crystallised": false, "density_g_cm3": 3.34, "optical_permittivity_zz": 3.082, "gap_ev": {"r2scan": 2.844, "hse06": 3.709, "dielectric_dependent_pbe0": 5.071, "dielectric_dependent_pbe0_with_vibrations": 5.055}, "cations": {"Al": {"anions_around": 4.125, "median_bond_angstrom": 1.81}, "Ba": {"anions_around": 6.6, "median_bond_angstrom": 2.769}}, "largest_force_left_ev_angstrom": 0.018, "structure_from_learned_potential": {"lattice_angstrom": [[11.516, 0.0, 0.0], [0.0, 11.516, 0.0], [0.0, 0.0, 11.516]], "sites_fractional": [["Ba", 0.2146, 0.002, 0.827], ["O", 0.1817, 0.4351, 0.731], ["Al", 0.5301, 0.6119, 0.1575], ["N", 0.3489, 0.2599, 0.1734], ["Al", 0.6016, 0.1869, 0.3796], ["O", 0.2679, 0.5726, 0.2881], ["O", 0.6996, 0.7921, 0.8717], ["Al", 0.0092, 0.2086, 0.9645], ["Al", 0.8457, 0.786, 0.5231], ["O", 0.8562, 0.1764, 0.4354], ["O", 0.04, 0.9394, 0.6646], ["O", 0.1074, 0.4262, 0.18], ["Al", 0.9197, 0.6199, 0.7019], ["Al", 0.7095, 0.7, 0.7425], ["O", 0.9842, 0.5949, 0.842], ["Al", 0.2506, 0.5915, 0.9451], ["O", 0.053, 0.9865, 0.4046], ["Al", 0.4918, 0.5197, 0.6754], ["O", 0.021, 0.8295, 0.8783], ["Al", 0.5048, 0.1252, 0.9306], ["O", 0.4531, 0.7932, 0.93], ["O", 0.8063, 0.5916, 0.2141], ["O", 0.7702, 0.559, 0.7121], ["Al", 0.5627, 0.4289, 0.2757], ["O", 0.4393, 0.4363, 0.373], ["O", 0.632, 0.1935, 0.5245], ["Al", 0.4217, 0.3477, 0.0633], ["Ba", 0.6759, 0.3401, 0.8219], ["N", 0.4107, 0.7064, 0.4295], ["N", 0.2954, 0.4351, 0.976], ["O", 0.9013, 0.6829, 0.0501], ["Al", 0.2933, 0.5101, 0.4334], ["Al", 0.5793, 0.7104, 0.919], ["O", 0.2397, 0.3573, 0.4097], ["O", 0.23, 0.8928, 0.4971], ["O", 0.3674, 0.5274, 0.5791], ["Al", 0.1102, 0.2839, 0.7321], ["Al", 0.9487, 0.088, 0.3667], ["O", 0.2669, 0.2451, 0.7755], ["N", 0.4513, 0.388, 0.7499], ["Al", 0.9515, 0.3995, 0.5965], ["O", 0.9985, 0.7766, 0.4887], ["Al", 0.2, 0.9607, 0.3437], ["Ba", 0.8907, 0.3906, 0.3025], ["N", 0.2846, 0.6392, 0.7964], ["O", 0.4046, 0.839, 0.666], ["Al", 0.1414, 0.5698, 0.2013], ["O", 0.7998, 0.9342, 0.057], ["Al", 0.081, 0.8994, 0.5289], ["O", 0.9893, 0.0954, 0.0933], ["Al", 0.0183, 0.7009, 0.9535], ["O", 0.3913, 0.1224, 0.6153], ["Al", 0.5118, 0.5885, 0.4368], ["Al", 0.5237, 0.94, 0.3004], ["O", 0.5356, 0.2617, 0.0013], ["O", 0.0158, 0.8419, 0.1496], ["O", 0.2154, 0.0501, 0.2103], ["N", 0.2242, 0.8212, 0.2699], ["O", 0.7937, 0.1814, 0.6888], ["Al", 0.7833, 0.5877, 0.0605], ["Al", 0.9388, 0.4506, 0.8841], ["O", 0.1496, 0.2184, 0.0481], ["O", 0.2339, 0.1161, 0.4281], ["O", 0.6391, 0.0476, 0.3225], ["O", 0.8511, 0.2064, 0.9339], ["Al", 0.4082, 0.7397, 0.7795], ["Al", 0.0452, 0.6349, 0.4589], ["O", 0.1821, 0.5911, 0.5125], ["N", 0.5507, 0.6501, 0.7683], ["N", 0.8095, 0.3852, 0.5243], ["Al", 0.1097, 0.1501, 0.1758], ["Al", 0.1447, 0.2403, 0.4414], ["O", 0.0681, 0.2887, 0.5693], ["Al", 0.1656, 0.3688, 0.0531], ["Al", 0.7539, 0.5284, 0.5547], ["Al", 0.7173, 0.6892, 0.3175], ["N", 0.9625, 0.5546, 0.5662], ["O", 0.6213, 0.0266, 0.9377], ["O", 0.6296, 0.827, 0.3078], ["O", 0.8632, 0.0157, 0.2634], ["Ba", 0.6156, 0.012, 0.651], ["O", 0.2552, 0.875, 0.0204], ["O", 0.0353, 0.3711, 0.9659], ["Al", 0.7753, 0.2339, 0.5479], ["Al", 0.3586, 0.3037, 0.3223], ["O", 0.3677, 0.0888, 0.9793], ["Al", 0.7389, 0.9347, 0.9227], ["Al", 0.376, 0.0939, 0.474], ["O", 0.5937, 0.531, 0.5549], ["N", 0.043, 0.162, 0.8134], ["O", 0.0278, 0.624, 0.2978], ["Al", 0.3074, 0.3922, 0.8185], ["O", 0.4202, 0.7164, 0.153], ["N", 0.8481, 0.7665, 0.6841], ["O", 0.7812, 0.9174, 0.4871], ["O", 0.9523, 0.3798, 0.7483], ["N", 0.5971, 0.583, 0.3009], ["O", 0.809, 0.4744, 0.9649], ["O", 0.5234, 0.1621, 0.7871], ["O", 0.4418, 0.9564, 0.4381], ["Al", 0.3986, 0.8579, 0.0689], ["Al", 0.1667, 0.814, 0.1247], ["Al", 0.9399, 0.8786, 0.76], ["Al", 0.929, 0.7142, 0.2052], ["N", 0.1482, 0.6549, 0.0544], ["O", 0.8359, 0.7927, 0.2955], ["O", 0.4481, 0.1935, 0.383], ["O", 0.646, 0.3039, 0.2877], ["N", 0.4499, 0.9718, 0.1678], ["O", 0.7623, 0.6624, 0.4683], ["O", 0.5027, 0.4606, 0.1347], ["Al", 0.2363, 0.5613, 0.6609], ["Al", 0.8864, 0.1357, 0.7976], ["O", 0.0508, 0.203, 0.3129], ["Ba", 0.7141, 0.1485, 0.1103], ["Al", 0.9243, 0.9617, 0.1305], ["Al", 0.3509, 0.0965, 0.1337], ["Al", 0.3338, 0.7161, 0.2915], ["Al", 0.4133, 0.2333, 0.713], ["Al", 0.7533, 0.9267, 0.337], ["Al", 0.3717, 0.833, 0.5164], ["O", 0.6337, 0.6406, 0.0444], ["O", 0.8376, 0.9844, 0.8124]]}, "structure_after_r2scan": {"lattice_angstrom": [[11.78, 0.107, 0.094], [0.107, 11.431, -0.099], [0.094, -0.099, 11.351]], "sites_fractional": [["Ba", 0.2166, 0.0034, 0.8207], ["O", 0.1818, 0.4385, 0.7331], ["Al", 0.5314, 0.6139, 0.1562], ["N", 0.3538, 0.2594, 0.1751], ["Al", 0.5994, 0.1885, 0.383], ["O", 0.2637, 0.5718, 0.2851], ["O", 0.6984, 0.795, 0.8712], ["Al", 0.0123, 0.2082, 0.9627], ["Al", 0.846, 0.7855, 0.5196], ["O", 0.8592, 0.1766, 0.4367], ["O", 0.0406, 0.9366, 0.6653], ["O", 0.1065, 0.4232, 0.1822], ["Al", 0.917, 0.6175, 0.6999], ["Al", 0.7101, 0.7015, 0.7408], ["O", 0.9783, 0.5934, 0.842], ["Al", 0.251, 0.5933, 0.9481], ["O", 0.0572, 0.989, 0.4035], ["Al", 0.4879, 0.518, 0.6766], ["O", 0.0184, 0.828, 0.8796], ["Al", 0.5068, 0.1225, 0.9313], ["O", 0.4549, 0.7983, 0.9299], ["O", 0.8061, 0.5912, 0.2163], ["O", 0.7696, 0.5595, 0.7108], ["Al", 0.5613, 0.4283, 0.2704], ["O", 0.4393, 0.4395, 0.3703], ["O", 0.6348, 0.1946, 0.5279], ["Al", 0.4194, 0.3489, 0.0626], ["Ba", 0.6714, 0.339, 0.8243], ["N", 0.4028, 0.7, 0.4262], ["N", 0.2932, 0.4352, 0.9781], ["O", 0.8989, 0.6841, 0.0522], ["Al", 0.2951, 0.5182, 0.4334], ["Al", 0.5802, 0.7157, 0.9194], ["O", 0.2433, 0.3603, 0.4128], ["O", 0.2297, 0.8937, 0.4976], ["O", 0.3666, 0.5285, 0.5811], ["Al", 0.1081, 0.2871, 0.7316], ["Al", 0.9524, 0.0889, 0.3659], ["O", 0.2659, 0.2457, 0.7745], ["N", 0.4489, 0.3854, 0.7505], ["Al", 0.9502, 0.3976, 0.594], ["O", 0.9975, 0.7778, 0.4871], ["Al", 0.2026, 0.964, 0.3418], ["Ba", 0.8922, 0.3916, 0.304], ["N", 0.2891, 0.6409, 0.7999], ["O", 0.4029, 0.8374, 0.6658], ["Al", 0.1391, 0.5679, 0.2015], ["O", 0.8028, 0.937, 0.0576], ["Al", 0.082, 0.898, 0.5262], ["O", 0.9922, 0.0957, 0.0946], ["Al", 0.0149, 0.6993, 0.9543], ["O", 0.3907, 0.1143, 0.619], ["Al", 0.5085, 0.5853, 0.435], ["Al", 0.5259, 0.9393, 0.2981], ["O", 0.5344, 0.2606, 0.0021], ["O", 0.0141, 0.8413, 0.1512], ["O", 0.2178, 0.0519, 0.2067], ["N", 0.2224, 0.8219, 0.2667], ["O", 0.795, 0.1832, 0.6918], ["Al", 0.7829, 0.5905, 0.0616], ["Al", 0.9371, 0.4486, 0.885], ["O", 0.1511, 0.2168, 0.0438], ["O", 0.2383, 0.1166, 0.4258], ["O", 0.6377, 0.0475, 0.3221], ["O", 0.8576, 0.2103, 0.9367], ["Al", 0.4098, 0.7405, 0.7817], ["Al", 0.0479, 0.6345, 0.4606], ["O", 0.1836, 0.5985, 0.5164], ["N", 0.5526, 0.6512, 0.7681], ["N", 0.8089, 0.3854, 0.5269], ["Al", 0.1119, 0.1499, 0.173], ["Al", 0.1489, 0.2431, 0.4384], ["O", 0.0696, 0.289, 0.5667], ["Al", 0.164, 0.3684, 0.0503], ["Al", 0.7434, 0.5259, 0.555], ["Al", 0.7161, 0.6875, 0.3194], ["N", 0.9676, 0.5513, 0.5638], ["O", 0.6271, 0.03, 0.9383], ["O", 0.6325, 0.827, 0.3059], ["O", 0.864, 0.0151, 0.2663], ["Ba", 0.6153, 0.0067, 0.6493], ["O", 0.2533, 0.8699, 0.0173], ["O", 0.0369, 0.3724, 0.9644], ["Al", 0.7751, 0.2336, 0.5494], ["Al", 0.3616, 0.3047, 0.3259], ["O", 0.3717, 0.0849, 0.9768], ["Al", 0.743, 0.9364, 0.9223], ["Al", 0.3762, 0.0917, 0.4745], ["O", 0.5888, 0.5273, 0.5537], ["N", 0.0448, 0.1609, 0.8092], ["O", 0.0265, 0.6239, 0.298], ["Al", 0.3053, 0.3924, 0.8167], ["O", 0.4172, 0.713, 0.1492], ["N", 0.848, 0.7662, 0.684], ["O", 0.7764, 0.9179, 0.4912], ["O", 0.9557, 0.3782, 0.7469], ["N", 0.5976, 0.5822, 0.2994], ["O", 0.8089, 0.4724, 0.9671], ["O", 0.5239, 0.1595, 0.7859], ["O", 0.4416, 0.9525, 0.4366], ["Al", 0.3928, 0.858, 0.0694], ["Al", 0.1628, 0.8128, 0.1223], ["Al", 0.9411, 0.8771, 0.7597], ["Al", 0.9285, 0.7141, 0.2086], ["N", 0.142, 0.6527, 0.0543], ["O", 0.8355, 0.7908, 0.3041], ["O", 0.4492, 0.1953, 0.3902], ["O", 0.6435, 0.3031, 0.2885], ["N", 0.4479, 0.9704, 0.1689], ["O", 0.7585, 0.6608, 0.4725], ["O", 0.5022, 0.4628, 0.1297], ["Al", 0.2366, 0.5644, 0.6639], ["Al", 0.8905, 0.1369, 0.7966], ["O", 0.0538, 0.204, 0.3134], ["Ba", 0.7162, 0.1534, 0.11], ["Al", 0.9252, 0.9629, 0.1295], ["Al", 0.353, 0.0971, 0.1336], ["Al", 0.3289, 0.7143, 0.287], ["Al", 0.413, 0.2294, 0.715], ["Al", 0.7529, 0.9285, 0.3387], ["Al", 0.3686, 0.8317, 0.5154], ["O", 0.6356, 0.6441, 0.0442], ["O", 0.8413, 0.9861, 0.8137]]}, "run_times": ["r²SCAN and HSE06 on the channel's crystal in our DFT code (4 atoms): 11 s on 16 vCPUs (Intel Xeon).", "melt and quench of the insulator on the channel with PET-MAD, 10 runs (308 atoms): 879 to 1,975 s each on 16 vCPUs (AMD EPYC, Intel Xeon).", "r²SCAN relaxation of the stack in our DFT code, 10 runs (398 atoms): 389 to 859 s each on 16 vCPUs (AMD EPYC, Intel Xeon).", "melt, quench and vibrations of the glass with PET-MAD, on its energy's gradient, 6 runs (123 atoms): 2,345 to 4,300 s each on 4 vCPUs (AMD EPYC, Intel Xeon).", "r²SCAN relaxation of the glass in our DFT code, 6 runs (123 atoms): 107 to 914 s each on 16 vCPUs (AMD EPYC, Intel Xeon).", "levels of the glass in our DFT code, once with HSE06 and twice with dielectric-dependent PBE0, 6 runs (123 atoms): 154 to 340 s each on 16 vCPUs (AMD EPYC, Intel Xeon)."]}